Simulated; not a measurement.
{"formula": "C7H11NO5", "space_group": "P-1", "property": "Bader charges", "method": {"name": "r²SCAN+rVV10, with Bader's analysis of the density", "program": "our DFT code", "known_error": "In our tests on over 100 crystals, our DFT code's and VASP's mean charges of an element differed by 0.01 e in the median, and by about 0.3 e at most, in perchlorates, where our DFT code's match a calculation with all the electrons."}, "notes": ["Sites are numbered by element in the order of the structure's list, and are given only where an element's atoms differ by 0.05 e or more.", "A Bader charge is not an oxidation state: in a salt it's usually smaller, and in an alloy it also counts how the atoms share the space.", "Our own script averages the atoms' charges, and gives any maximum of the density on a bond between two like atoms of a non-metal or metalloid to those atoms.", "The remaining notes are on the crystal's structure and ground state.", "In a crystal of molecules, the gap in r²SCAN+rVV10 was typically 35 to 45% narrower than by G₀W₀ in our tests."], "structure": {"cell": {"a": 6.58, "b": 6.964, "c": 9.688, "alpha": 73.51, "beta": 80.11, "gamma": 73.94}, "sites": [["C", "2i", 0.0343, 0.2064, 0.0454], ["C", "2i", 0.1975, 0.7381, 0.8883], ["C", "2i", 0.2052, 0.0345, 0.6879], ["C", "2i", 0.2251, 0.1316, 0.541], ["C", "2i", 0.2544, 0.7114, 0.6386], ["C", "2i", 0.2623, 0.011, 0.4414], ["C", "2i", 0.2751, 0.8015, 0.4919], ["H", "2i", 0.1421, 0.5414, 0.1787], ["H", "2i", 0.174, 0.1193, 0.7702], ["H", "2i", 0.225, 0.3889, 0.3958], ["H", "2i", 0.2539, 0.5716, 0.908], ["H", "2i", 0.2647, 0.5487, 0.6838], ["H", "2i", 0.295, 0.7944, 0.9413], ["H", "2i", 0.2779, 0.0816, 0.3262], ["H", "2i", 0.3034, 0.706, 0.4167], ["H", "2i", 0.3618, 0.5642, 0.2038], ["H", "2i", 0.3519, 0.2503, 0.8795], ["H", "2i", 0.4074, 0.8813, 0.1316], ["O", "2i", 0.0708, 0.3118, 0.9181], ["O", "2i", 0.164, 0.0642, 0.1173], ["O", "2i", 0.2079, 0.3333, 0.5052], ["O", "2i", 0.269, 0.4671, 0.2303], ["O", "2i", 0.5038, 0.7475, 0.1668], ["N", "2i", 0.2229, 0.8301, 0.7324]], "relaxed_in": "r²SCAN+rVV10", "starting_structure": "a measured one from the Crystallography Open Database"}, "values": {"mean_charges_e": {"C": 0.53, "H": 0.36, "O": -1.27, "N": -1.34}, "charges_of_unlike_sites_e": {"C1": 1.79, "C2": 0.28, "C3": 0.49, "C4": 0.69, "C5": 0.44, "C6": -0.02, "C7": 0.03, "H1": 0.63, "H2": 0.17, "H3": 0.66, "H4": 0.11, "H5": 0.15, "H6": 0.1, "H7": 0.14, "H8": 0.12, "H9": 0.64, "H10": 0.63, "H11": 0.64, "O1": -1.28, "O2": -1.28, "O3": -1.23, "O4": -1.27, "O5": -1.28}, "mean_basin_volumes_Å3": {"C": 8.7, "H": 3.8, "O": 17.9, "N": 10.9}}, "ground_state": {"method": "r²SCAN+rVV10", "program": "our DFT code", "energy_above_hull_meV_per_atom": 162, "magnetic_order": "none"}, "notes_on_the_results": {"notes": ["The remaining notes are on the crystal's structure and ground state.", "Its volume ends 6% smaller than in the measured structure from which it began. The calculation leaves out thermal and zero-point expansion."]}, "run_times": {"this_property": ["Our DFT code, r²SCAN+rVV10 single point with Bader charges (48 atoms, 112 k-points): 28 s on 16 vCPUs (AMD EPYC)."]}}